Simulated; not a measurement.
{"formula": "VCr2Rh9", "space_group": "P4/mmm", "property": "magnetic ground state among collinear orders", "method": {"name": "r²SCAN", "program": "dft", "known_error": "On metals of V to Ni other than oxides and halides in our tests, it told rightly whether a magnet has a net moment or is an antiferromagnet in 82 of 96, made strong magnets' net moments 14% too large on average, and gave moments to 13 of 22 that have no magnetic order. Its competing phases and elements may have used any of our builds. Put on one zero, their energies agreed within 0.13 meV per atom in nine of ten, but about one magnetic run in fifty ended in another state."}, "notes": ["The moments are spins alone, and a site's is that within a sphere whose radius is about 0.4 of its atom's shortest bond.", "r²SCAN puts the magnetic metals Cr, Fe and Co too low in energy beside many of their compounds, so one that has been made can seem unstable, most of all where that element is among its competing phases.", "Plain r²SCAN's moments in the antiferromagnetic metals that we tested were about right where the measured ones are large, but 1 to 2 μB too high where those are about 2 μB or less. Plain r²SCAN also gives moments, small or large, to many metals that have no magnetic order."], "caution": "Some of these results are doubtful; see the notes after them.", "structure": {"cell": {"a": 3.787, "c": 11.352}, "sites": [["V", "1a", 0, 0, 0], ["Cr", "2g", 0, 0, 0.3353], ["Rh", "1c", 0.5, 0.5, 0], ["Rh", "2e", 0, 0.5, 0.5], ["Rh", "2h", 0.5, 0.5, 0.3322], ["Rh", "4i", 0, 0.5, 0.1635]], "relaxed_in": "r²SCAN", "starting_structure": "a calculated one from the Alexandria database"}, "values": {"magnetic_order": "antiferromagnetic", "kind_of_order_is_decided_in_this_method": true, "net_moment_μB_per_formula_unit": 0.0, "site_moments_μB": {"V": [0.71, -0.71], "Cr": [2.86, -2.86]}, "list_of_orders": [{"order": "the ground state's order (spins opposed in all of the Cr–Cr pairs at 3.73 Å, all at 3.78 Å and none at 7.61 Å)", "energy_meV_per_magnetic_atom": -7.2}, {"order": "spins opposed in all of the Cr–Cr pairs at 3.73 Å, all at 3.78 Å and all at 7.61 Å", "energy_meV_per_magnetic_atom": -3.0}, {"order": "spins opposed in none of the Cr–Cr pairs at 3.73 Å, none at 3.78 Å and all at 7.61 Å", "energy_meV_per_magnetic_atom": -1.9}, {"order": "parallel spins", "energy_meV_per_magnetic_atom": 0}]}, "ground_state": {"method": "r²SCAN", "program": "dft", "energy_above_hull_meV_per_atom": 10}, "notes_on_the_results": {"notes": ["By their coarse meshes of k-points, the list's energies can be several meV off.", "Spins are opposed in all of the Cr–Cr pairs at 3.74 Å and in all at 3.79 Å.", "This is the lowest state found from 14 collinear starts. The list's distances and energies, per V or Cr atom, are from rougher runs with fewer k-points, on the structure relaxed from parallel spins. With the two compared states relaxed and with the full k-points, this state lies 6.4 meV per V or Cr atom below parallel spins. The list leaves out further states, from +53 up."]}}